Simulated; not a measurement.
{"formula": "Sr2NiZn3Ga4", "space_group": "P-4m2", "property": "orbital make-up of the electronic states", "method": {"name": "r²SCAN, with Löwdin's projections of the states", "program": "our DFT code", "known_error": "In our tests on 61 crystals, our DFT code and VASP agreed within 0.05 eV on a centre and 1 point on a share nine times in ten, but another choice of orbitals often changes a share by 10 to 60% of itself, and typically moves a centre by 0.1 eV, or by 0.3 for an early metal's d and 0.7 for a metal's p."}, "notes": ["Our DFT code projects the states on free atoms' orbitals, made orthogonal by Löwdin's method, and our own script averages over energy, so counts and shares are approximate.", "A shell's centre is the mean energy of the middle 80% of its filled states, over all its element's atoms, and its marks are the means around their 10% and 90% points. Its count includes its share of the bonds, so a formally empty shell has one too.", "In our tests against measurement (in arXiv:1505.05245 and arXiv:2007.11150), r²SCAN put the d states of Zn and Cd 1.6 to 3.2 eV too high.", "Energies are from the Fermi level, and states are counted down to −12 eV, or −17 for Zn 3d, Ga 4s and Ga 4p. A shell may have gaps between its marks, so its centre is a mean and needn't be a level. Weight in a distant band can pull a mark far out, and the centre too.", "Densities of states are of both spins, and are converged to about 5%, except beside narrow peaks and in dips. Those at the Fermi level are averaged over about 0.1 eV, so beside a steep edge they take in its tail.", "The rest of the states lies in shells that aren't named, such as most elements' outer s, or in no orbital, as between the atoms. Most metals' empty p shells aren't projected on, so their neighbours' counts and shares take in part of that weight.", "The empty d shell of Sr is projected on for the shares, and not for the counts.", "The d shell of Sr is wide enough to take in part of the neighbours' states, so its weight at the Fermi level can be too high."], "values": {"filled_shells": {"Ni 3d": {"electrons_per_atom": 8.9, "centre_eV": -1.54, "lower_mark_eV": -2.3, "upper_mark_eV": -0.7}, "Zn 3d": {"electrons_per_atom": 9.9, "centre_eV": -7.55, "lower_mark_eV": -7.9, "upper_mark_eV": -7.3}, "Ga 4s": {"electrons_per_atom": 1.5, "centre_eV": -6.27, "lower_mark_eV": -8.9, "upper_mark_eV": -2.2}, "Ga 4p": {"electrons_per_atom": 2.9, "centre_eV": -2.5, "lower_mark_eV": -6.6, "upper_mark_eV": -0.5}}, "states_at_the_fermi_level_per_eV_per_atom": 0.48, "mean_states_per_eV_per_atom_in_ranges_from_the_fermi_level": {"−1.5 to 0 eV": 0.66, "−0.3 to 0 eV": 0.49, "0 to 0.3 eV": 0.43, "0 to 1.5 eV": 0.34}, "shares_at_the_fermi_level_percent": {"Ga 4p": 43, "Sr 4d": 23, "Ni 3d": 17, "Ga 4s": 5, "Zn 3d": 1, "the rest": 11}, "states_at_the_fermi_level_per_eV_per_atom_of_its_element": {"Sr 4d": 0.55, "Ni 3d": 0.81, "Zn 3d": 0.015, "Ga 4s": 0.063, "Ga 4p": 0.51}}, "structure": {"cell": {"a": 4.307, "c": 10.542}, "sites": [["Sr", "2g", 0, 0.5, 0.2441], ["Ni", "1a", 0, 0, 0], ["Zn", "1b", 0.5, 0.5, 0], ["Zn", "2g", 0, 0.5, 0.6369], ["Ga", "1c", 0.5, 0.5, 0.5], ["Ga", "1d", 0, 0, 0.5], ["Ga", "2g", 0, 0.5, 0.884]], "relaxed_in": "r²SCAN", "starting_structure": "a calculated one from the Alexandria database"}, "ground_state": {"method": "r²SCAN", "program": "our DFT code", "energy_above_hull_meV_per_atom": 73, "magnetic_order": "none"}, "notes_on_the_results": {"notes": ["Within 1.5 eV of the Fermi level the density of states, per eV and atom and averaged over about 0.1 eV, is highest (0.99) at −1.30 eV. It stays above half of that from −2.28 to −0.58 eV, which reaches beyond those 1.5 eV. Within 1.5 eV of the Fermi level it is lowest (0.26) at +1.05 eV."]}, "run_times": {"this_property": ["Our DFT code, r²SCAN single point with density of states, 2 runs (10 atoms, 256 k-points, 1,575-point k-mesh for the density of states): 33 to 38 s each on 16 vCPUs (AMD EPYC).", "Of these, the runs added for the analysis of the shells (methods run: r²SCAN) used 8.8 vCPU-minutes.", "Of these, the runs added for the analysis of the Fermi level (methods run: r²SCAN) used 10 vCPU-minutes.", "A calculation may also rest on runs that weren't added for it."]}}